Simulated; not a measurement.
{"material": "amorphous SiO₂/largely crystalline HfO₂ with an oxide layer of 75% Ag and 25% Sr", "family": "dipole layers between amorphous silica and largely crystalline hafnia", "design": {"dopant": "Ag", "codopant": "Sr", "share": 25}, "added_cations_1e14_per_cm2": {"Ag": 5.44, "Sr": 1.81}, "method": "Learned potentials made this structure. NEP89 quenched the two films, and PET-MAD relaxed them, and then, with every mass set to 25 u, melted the middle of the stack at 5000 K, held it at 3200 K for 4.5 ps, cooled it to 1400 K in 9 ps and then to 100 K, and relaxed it. r²SCAN at 500 eV (PAW, Γ point, dipole correction) then relaxed it for up to 12 steps, towards 0.12 eV/Å. Atoms tagged 0 stayed where the potentials put them, and those tagged 2 moved as one body. The undoped stacks' and crystalline oxides' values were calculated beforehand in the DFT code, with the same PAW files. A threshold shift is the vacuum step of a blank, which is the same stack with a layer of HfO₂, less this stack's.", "check_against_measurements": "This method missed its check: for six elements, differences between mean shifts were 0.32 V off, where 0.25 was allowed and predicting no change gives 0.44. That supports a large change's direction, and not its size. The other quantities are unchecked. No measured shift was compared for Ag. Measured with Sr alone, in other stacks: the most negative of five caps of unknown dose (Kirsch et al., Applied Physics Letters, 2008), whose shifts were 0.25 to 0.6 V in size (Sivasubramani et al., VLSI Symposium 2007).", "limits": "There is no silicon channel, gate metal or fixed charge, and the layer was put at the interface by hand. The potentials have no explicit long-range electrostatics. PET-MAD's energies favour large dipoles more than r²SCAN's do, so it probably exaggerates differences between layers. The slab's free faces can set its gap. The melt's height is fixed by an assumed volume for each oxide, which the added thickness mostly repeats.", "note": "This is one small glass. Its step scatters from glass to glass by 0.6 to 1.2 V, depending on the layer, so only the mean of many is a prediction. A state's shares are as the DFT code divides it among the atoms, and another division would give other shares.", "zero_of_the_shifts": "The blank only adds HfO₂ to HfO₂, which should shift nothing, yet its vacuum step lies 0.26 ± 0.05 V from that of the stack with no layer, for an unknown cause. So the zero of these shifts is unsure by about that much, and those from the blank were mostly more negative than the measured ones.", "threshold_shift_of_all_cells_V": {"mean": -1.051, "standard_error": 0.075, "cells": 123, "mean_from_the_stack_with_no_layer": -0.787}, "r2SCAN": {"vacuum_step_hafnia_less_silica_eV": -0.189, "slab_gap_eV": 2.22, "highest_filled_state_shares": {"O": 0.4, "Si": 0.01, "Hf": 0.01, "Sr": 0.0, "Ag": 0.57}, "lowest_empty_state_shares": {"O": 0.43, "Si": 0.07, "Hf": 0.0, "Sr": 0.0, "Ag": 0.49}, "threshold_shift_V": -0.727, "largest_force_left_eV_per_angstrom": 0.083, "dopants": {"Ag": {"effective_coordination_number": 2.43, "oxygen_bond_angstrom": 2.228, "share_of_its_oxygens_on_Si": 0.83, "share_of_its_oxygens_on_Hf": 0.17}, "Sr": {"effective_coordination_number": 5.06, "oxygen_bond_angstrom": 2.48, "share_of_its_oxygens_on_Si": 0.45, "share_of_its_oxygens_on_Hf": 0.73}}, "Si_O_Si_bridges": 42, "oxygens_on_one_Si": 12, "O_O_bonds": 0}, "structure_from_the_learned_potentials": {"cell_angstrom": [10.5, 10.5, 29.0], "elements": "O O O O O O O O O O Si O O Si O Si O Si Si Si O O Si O Si Si O O O O O O O O O Si Si Si Si O O O O Si Si Si Si O O O O O O Si O Si Si Si O Si Si O O O Si O O O O O O O O O Hf O O Hf O O O O Hf Hf O Hf Hf O O O O O O O Hf Hf Hf O O O Hf O O O O Hf O O O O O Hf Hf O O O O Hf O O O Hf Hf O O Hf Hf O O O Hf O Hf O O Hf Hf O Hf O Hf O O O O O Sr Ag Ag Sr O Ag O Ag O Ag Ag", "tags": "1111110101100110011011001100011111101000000011001010110101000101010000002122121222221111211211111221122111122212122222112121221122222111112122111111111111111", "positions_angstrom": [[5.951, 6.946, 16.285], [5.694, 6.864, 13.587], [1.863, 7.707, 13.713], [0.982, 0.57, 10.408], [9.432, 6.618, 11.178], [3.652, 3.252, 13.636], [4.453, 9.65, 6.908], [6.718, 2.935, 19.649], [8.537, 1.467, 6.459], [7.867, 7.557, 9.711], [5.668, 6.013, 14.999], [7.376, 3.233, 5.146], [0.946, 4.693, 7.148], [2.915, 2.042, 12.873], [5.774, 0.064, 10.699], [6.876, 3.673, 9.069], [5.668, 2.308, 6.671], [5.567, 0.377, 12.28], [1.063, 2.235, 10.506], [7.638, 4.477, 6.187], [7.534, 4.774, 10.107], [6.968, 2.134, 9.6], [7.037, 1.801, 5.931], [3.736, 7.984, 8.966], [3.128, 4.122, 14.941], [10.278, 10.236, 9.709], [4.227, 7.091, 6.56], [0.634, 2.072, 6.739], [2.06, 8.692, 7.041], [2.372, 7.485, 16.386], [4.186, 5.339, 15.091], [3.741, 5.785, 10.425], [6.676, 1.365, 12.829], [9.32, 9.577, 10.874], [10.354, 7.565, 15.466], [10.15, 5.696, 7.171], [8.645, 8.107, 11.05], [1.544, 3.213, 7.477], [5.978, 0.838, 9.318], [6.539, 0.26, 5.554], [0.088, 8.867, 8.873], [5.784, 6.479, 8.536], [7.687, 3.846, 7.685], [4.573, 2.698, 7.797], [6.037, 7.951, 12.47], [4.684, 6.886, 9.74], [0.469, 8.68, 7.291], [9.09, 5.178, 6.046], [5.476, 7.583, 11.005], [5.279, 3.87, 8.711], [5.498, 9.396, 12.98], [10.352, 9.984, 6.515], [2.373, 2.527, 11.44], [0.682, 0.616, 14.811], [9.738, 0.863, 8.646], [1.377, 8.048, 15.224], [5.798, 6.813, 6.929], [8.534, 6.055, 9.882], [4.536, 1.378, 8.753], [9.944, 0.983, 7.045], [3.575, 8.362, 7.377], [7.664, 8.194, 12.344], [6.461, 5.6, 6.1], [1.763, 1.376, 13.783], [6.073, 9.755, 6.77], [4.017, 0.864, 12.56], [9.519, 5.755, 8.665], [6.605, 8.215, 6.618], [3.15, 3.108, 7.136], [6.627, 10.364, 8.186], [1.504, 2.949, 9.065], [10.481, 7.232, 6.774], [4.648, 1.419, 22.037], [6.71, 8.232, 19.246], [1.145, 8.14, 23.426], [1.143, 9.394, 21.843], [8.186, 0.487, 18.318], [6.394, 5.556, 22.326], [9.514, 3.748, 15.235], [1.148, 6.669, 22.039], [6.394, 4.181, 23.796], [8.141, 9.396, 21.844], [9.895, 5.557, 22.326], [4.647, 2.888, 23.428], [2.916, 10.168, 20.095], [0.97, 4.156, 19.7], [10.069, 1.438, 18.605], [9.904, 5.387, 20.176], [8.145, 6.672, 22.036], [9.805, 0.474, 14.019], [7.75, 5.328, 17.888], [1.148, 4.143, 21.846], [9.648, 8.224, 19.435], [6.331, 0.132, 20.219], [2.786, 6.434, 18.001], [0.989, 9.171, 19.728], [0.774, 3.637, 16.372], [2.897, 1.741, 23.854], [2.894, 4.182, 23.805], [4.593, 5.185, 18.077], [8.316, 4.174, 19.649], [9.89, 1.742, 23.854], [2.897, 6.992, 23.854], [4.403, 2.305, 18.862], [2.905, 3.156, 16.219], [6.11, 6.587, 18.264], [1.791, 7.458, 19.289], [6.394, 9.432, 23.802], [8.145, 1.424, 22.028], [4.645, 6.671, 22.035], [0.828, 10.377, 18.197], [9.892, 0.306, 22.327], [4.776, 4.013, 19.705], [6.394, 6.99, 23.853], [9.895, 6.992, 23.852], [4.651, 9.395, 21.841], [4.642, 4.144, 21.845], [2.894, 0.306, 22.326], [9.22, 3.25, 17.814], [9.859, 2.808, 20.138], [1.144, 1.419, 22.043], [4.721, 9.342, 19.64], [4.646, 8.14, 23.426], [9.91, 0.154, 20.279], [2.895, 9.433, 23.795], [8.145, 2.89, 23.422], [7.916, 3.98, 16.356], [1.27, 2.628, 18.41], [8.145, 4.148, 21.84], [6.4, 1.739, 23.851], [8.144, 8.141, 23.427], [9.893, 4.184, 23.798], [6.397, 0.304, 22.326], [2.876, 4.92, 20.093], [10.274, 2.921, 11.095], [6.22, 1.389, 18.431], [8.185, 9.486, 19.728], [0.551, 1.586, 16.118], [1.145, 2.892, 23.431], [6.655, 2.453, 16.748], [2.896, 5.554, 22.331], [9.89, 9.433, 23.799], [4.332, 7.609, 18.754], [6.8, 4.867, 14.927], [1.45, 9.748, 15.296], [1.598, 4.63, 14.785], [2.845, 0.997, 17.435], [2.872, 6.51, 12.296], [9.067, 8.851, 14.232], [8.968, 2.525, 13.016], [4.982, 10.36, 17.96], [1.613, 5.134, 10.233], [1.164, 5.113, 17.811], [6.312, 1.81, 14.828], [6.39, 5.425, 20.138], [2.893, 9.39, 12.936], [9.831, 7.306, 17.513]]}, "structure_after_r2SCAN": {"cell_angstrom": [10.5, 10.5, 29.0], "elements": "O O O O O O O O O O Si O O Si O Si O Si Si Si O O Si O Si Si O O O O O O O O O Si Si Si Si O O O O Si Si Si Si O O O O O O Si O Si Si Si O Si Si O O O Si O O O O O O O O O Hf O O Hf O O O O Hf Hf O Hf Hf O O O O O O O Hf Hf Hf O O O Hf O O O O Hf O O O O O Hf Hf O O O O Hf O O O Hf Hf O O Hf Hf O O O Hf O Hf O O Hf Hf O Hf O Hf O O O O O Sr Ag Ag Sr O Ag O Ag O Ag Ag", "tags": "1111110101100110011011001100011111101000000011001010110101000101010000002122121222221111211211111221122111122212122222112121221122222111112122111111111111111", "positions_angstrom": [[5.949, 7.014, 16.159], [5.629, 6.858, 13.484], [1.844, 7.77, 13.587], [0.959, 0.588, 10.425], [9.418, 6.63, 11.171], [3.7, 3.266, 13.58], [4.453, 9.65, 6.908], [6.702, 3.056, 19.533], [8.537, 1.467, 6.459], [7.864, 7.565, 9.685], [5.646, 6.045, 14.91], [7.376, 3.233, 5.146], [0.946, 4.693, 7.148], [2.941, 2.072, 12.821], [5.795, 0.043, 10.683], [6.876, 3.673, 9.069], [5.668, 2.308, 6.671], [5.559, 0.374, 12.255], [1.061, 2.256, 10.498], [7.638, 4.477, 6.187], [7.536, 4.777, 10.102], [6.971, 2.133, 9.592], [7.037, 1.801, 5.931], [3.736, 7.984, 8.966], [3.127, 4.158, 14.85], [10.271, 10.238, 9.713], [4.227, 7.091, 6.56], [0.634, 2.072, 6.739], [2.06, 8.692, 7.041], [2.357, 7.536, 16.247], [4.16, 5.388, 15.016], [3.72, 5.759, 10.39], [6.67, 1.365, 12.795], [9.304, 9.577, 10.86], [10.331, 7.576, 15.321], [10.15, 5.696, 7.171], [8.622, 8.112, 11.04], [1.544, 3.213, 7.477], [5.978, 0.838, 9.318], [6.539, 0.26, 5.554], [0.088, 8.867, 8.873], [5.784, 6.479, 8.536], [7.687, 3.846, 7.685], [4.573, 2.698, 7.797], [6.01, 7.977, 12.425], [4.666, 6.872, 9.731], [0.469, 8.68, 7.291], [9.09, 5.178, 6.046], [5.455, 7.613, 10.96], [5.279, 3.87, 8.711], [5.464, 9.406, 12.963], [10.352, 9.984, 6.515], [2.382, 2.57, 11.399], [0.663, 0.682, 14.716], [9.738, 0.863, 8.646], [1.347, 8.096, 15.101], [5.798, 6.813, 6.929], [8.53, 6.064, 9.874], [4.536, 1.378, 8.753], [9.944, 0.983, 7.045], [3.575, 8.362, 7.377], [7.632, 8.216, 12.314], [6.461, 5.6, 6.1], [1.784, 1.393, 13.701], [6.073, 9.755, 6.77], [4.019, 0.891, 12.465], [9.519, 5.755, 8.665], [6.605, 8.215, 6.618], [3.15, 3.108, 7.136], [6.627, 10.364, 8.186], [1.504, 2.949, 9.065], [10.481, 7.232, 6.774], [4.632, 1.534, 21.912], [6.689, 8.342, 19.136], [1.13, 8.255, 23.302], [1.128, 9.509, 21.719], [8.168, 0.587, 18.194], [6.379, 5.671, 22.202], [9.494, 3.847, 15.124], [1.132, 6.784, 21.914], [6.378, 4.296, 23.672], [8.126, 9.511, 21.719], [9.88, 5.672, 22.202], [4.632, 3.004, 23.304], [2.901, 10.28, 19.952], [0.95, 4.269, 19.578], [10.037, 1.54, 18.5], [9.891, 5.499, 20.044], [8.129, 6.786, 21.912], [9.791, 0.578, 13.903], [7.734, 5.438, 17.767], [1.133, 4.258, 21.722], [9.629, 8.333, 19.315], [6.317, 0.247, 20.095], [2.777, 6.524, 17.89], [0.975, 9.284, 19.61], [0.75, 3.724, 16.265], [2.882, 1.856, 23.73], [2.879, 4.297, 23.68], [4.591, 5.284, 17.959], [8.303, 4.291, 19.534], [9.875, 1.857, 23.729], [2.882, 7.107, 23.73], [4.389, 2.414, 18.764], [2.887, 3.228, 16.142], [6.097, 6.692, 18.156], [1.77, 7.584, 19.133], [6.379, 9.547, 23.677], [8.13, 1.539, 21.903], [4.63, 6.786, 21.91], [0.793, 10.48, 18.073], [9.877, 0.421, 22.203], [4.765, 4.125, 19.591], [6.378, 7.105, 23.729], [9.88, 7.107, 23.728], [4.636, 9.51, 21.717], [4.627, 4.259, 21.721], [2.879, 0.421, 22.202], [9.213, 3.356, 17.698], [9.834, 2.92, 20.027], [1.129, 1.534, 21.919], [4.71, 9.443, 19.515], [4.631, 8.255, 23.302], [9.893, 0.265, 20.158], [2.88, 9.548, 23.671], [8.13, 3.005, 23.298], [7.908, 4.089, 16.258], [1.241, 2.73, 18.295], [8.13, 4.263, 21.716], [6.384, 1.854, 23.726], [8.129, 8.256, 23.303], [9.878, 4.299, 23.673], [6.382, 0.419, 22.201], [2.858, 5.052, 19.956], [10.292, 2.998, 11.066], [6.205, 1.498, 18.341], [8.168, 9.588, 19.61], [0.537, 1.672, 15.999], [1.13, 3.007, 23.306], [6.656, 2.554, 16.652], [2.881, 5.669, 22.206], [9.875, 9.548, 23.674], [4.318, 7.722, 18.606], [6.773, 4.9, 14.804], [1.384, 9.789, 15.186], [1.599, 4.645, 14.625], [2.826, 1.095, 17.376], [2.908, 6.537, 12.274], [9.025, 9.002, 14.272], [8.92, 2.634, 12.966], [4.974, 10.468, 17.842], [1.514, 5.098, 10.447], [1.15, 5.21, 17.682], [6.375, 1.778, 14.792], [6.373, 5.545, 20.01], [2.767, 9.456, 12.689], [9.814, 7.464, 17.376]]}, "run_times": ["melt and quench of 2 cells with the learned potential PET-MAD, 64 runs (157 atoms): 2,708 to 5,599 s each on 4 vCPUs (AMD EPYC, Intel Xeon).", "r²SCAN relaxation, 125 runs (157 atoms): 108 to 845 s each on 16 vCPUs (AMD EPYC, Intel Xeon).", "HSE06 single point, 4 runs (157 atoms): 424 to 968 s each on 16 vCPUs (AMD EPYC, Intel Xeon)."]}